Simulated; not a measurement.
{"formula": "CdGaAsS", "space_group": "R3m", "property": "point defect", "of": {"defect": "S vacancy"}, "method": {"name": "DD-RSH-CAM supercell at one k-point, with the atoms held where r²SCAN left them after a search in PBEsol, and corrected for its size", "program": "VASP 6.6.1, with our DFT code for the band gap and the permittivities, and pydefect 0.10.1 for the correction", "known_error": "Seven anion vacancies' levels were 0.2 eV from measured ones on average."}, "notes": ["Charges from +2 to −4 were calculated, in a supercell of 48 atoms whose images lie 10.8 Å apart. There, at one mean-value k-point, away from Γ, VASP relaxed 20 defect structures with PBEsol, and then, with r²SCAN, the best at each charge that the defect held. A relaxation stops, often at its first step in the second functional, once it is predicted to gain under 4 meV more in the first or 8 meV in the second, and that gain is counted. One that runs out of steps may have up to 50 meV left. The size correction (after Kumagai and Oba) uses a static permittivity of 11.3 to 11.7 by axis."], "caution": "Some of these results are doubtful; see the notes after them.", "values": {"host_band_gap_eV": 1.63, "stable_charges": [2, 0], "transition_levels": [{"charges": "+2/0", "above_valence_band_eV": 0.54, "below_conduction_band_eV": 1.09}]}, "structure": {"cell": {"a": 4.05, "c": 20.212}, "sites": [["Cd", "3a", 0, 0, 0], ["Ga", "3a", 0, 0, 0.4996], ["As", "3a", 0, 0, 0.8709], ["S", "3a", 0, 0, 0.3844]], "relaxed_in": "r²SCAN", "starting_structure": "a calculated one, made by putting other elements into a structure from the Materials Project or the Crystallography Open Database and relaxing it with the learned potential PET-OMat"}, "ground_state": {"method": "r²SCAN", "program": "our DFT code", "energy_above_hull_meV_per_atom": 12, "magnetic_order": "none"}, "notes_on_the_results": {"notes": ["VASP then ran DD-RSH-CAM on five of the defect's structures and on the perfect cell, with the atoms held. Those are the states that were stable in r²SCAN or might become so, and the hybrid hasn't tested any other charge. The valence-band top is the perfect cell's highest level, moved by r²SCAN's step from its k-point to the true top, and the gap of 1.6 eV is DD-RSH-CAM's by our DFT code. DD-RSH-CAM's share of exact exchange falls from 100% at short range to 12% at long range, which is the inverse of the crystal's electronic permittivity, and is half way between at 0.4 Å.", "As the Fermi level rises through the gap, the defect's charge goes from +2 to 0. (+2/0) lies 0.54 eV above the valence-band top and 1.09 eV below the conduction-band bottom. It takes more than one electron at once (negative U), and there the charge +1 lies 0.34 eV higher. No negative state was found to be stable in the gap (though the crossing (0/−1) lies only 0.36 eV inside the conduction band).", "Counting from the valence-band top, the study from r²SCAN's energies, in HSE06's gap of 1.4 eV, has (+2/0) at 0.31 eV. That puts (+2/0) 1.08 eV below HSE06's conduction-band bottom.", "At a charge of +2, its nearest Ga (at first 2.33 Å away) moves about 0.5 Å outwards, and its 3 nearest Cd (at first 2.56 Å away) move about 0.45 Å outwards. At a charge of 0, its nearest Ga (at first 2.33 Å away) moves about 0.15 Å outwards, and its 3 nearest Cd (at first 2.56 Å away) move about 0.55 Å inwards.", "Not every starting structure settled in the search for a distortion that traps an electron at a charge of +2, so a lower state at a charge of +1 may have been missed.", "The remaining notes are on the crystal's structure and ground state.", "At its size, the gap in r²SCAN is typically 20 to 40% too narrow, by our tests, and can be under half the real one."]}, "run_times": {"this_property": ["Our DFT code, r²SCAN DFPT permittivity and Born charges with their ground state (4 atoms, 256 k-points, further k-points of its own for the field's response): 67 s on 4 vCPUs (AMD EPYC).", "Our DFT code, RPA@r²SCAN dielectric matrix at one q-point with its ground state (4 atoms, 4 k-points, 859 empty bands, 150 eV screening cutoff): 10 s on 4 vCPUs (Intel Xeon).", "Our DFT code, DD-RSH-CAM single point (4 atoms, 196 k-points): 17 s on 16 vCPUs (AMD EPYC).", "Our DFT code, DD-RSH-CAM's screened stand-in single point with band energies (4 atoms, 196 k-points, bands at 2 k-points): 31 s on 16 vCPUs (Intel Xeon).", "Our DFT code, r²SCAN single point (4 atoms, 108 k-points): 4 s on 4 vCPUs (AMD EPYC 9R45).", "Our DFT code, HSE06 single point with band energies (4 atoms, 196 k-points, bands at 2 k-points): 58 s on 16 vCPUs (Intel Xeon).", "Our DFT code, r²SCAN single point with band energies (4 atoms, 196 k-points, bands at 4 k-points): 4 s on 4 vCPUs (AMD EPYC).", "Our DFT code, r²SCAN DFPT Γ-point phonons, permittivity and Born charges with their ground state (4 atoms, 256 k-points, further k-points of its own for the field's response): 25 s on 16 vCPUs (AMD EPYC).", "pydefect, finite-size charge corrections, 30 runs: 1 to 2 s each on 4 vCPUs (AMD EPYC), summing to 38 s.", "Its runs, timed or not, include those on the perfect crystal, and the semilocal search for the defect's structures."]}}